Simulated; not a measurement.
{"formula": "NiRh2Ir3", "space_group": "C2/c", "property": "plasma frequency and Fermi velocity", "method": {"name": "r²SCAN", "program": "The DFT code and BoltzTraP2 26.3.1", "known_error": "In our tests on 28 metals, its plasma frequencies missed the measured ones by 13% in the median and were mostly too high, most of all in the magnets Fe and FeSn, at 1.7 and 2.6 times the measured."}, "notes": ["The sums over the Fermi surface are at 300 K, without spin–orbit coupling. The plasma frequency is Drude's, unscreened. All electrons are taken to have one mean free path λ, which isn't calculated. Correlations that make electrons heavier are left out.", "These are the figures of the magnetic order that is given, and can change much with that order.", "The remaining notes are on the crystal's structure and ground state.", "r²SCAN can give a metal moments that are too large, or that the real one lacks, and can choose the wrong order."], "caution": "Some of these results are doubtful; see the notes after them.", "structure": {"cell": {"a": 13.111, "b": 5.349, "c": 4.641, "beta": 90.07}, "sites": [["Ni", "4e", 0, 0.1206, 0.25], ["Rh", "8f", 0.1648, 0.1243, 0.9174], ["Ir", "4e", 0, 0.6201, 0.25], ["Ir", "8f", 0.1652, 0.374, 0.4189]], "relaxed_in": "r²SCAN", "starting_structure": "a calculated one from the Alexandria database"}, "values": {"plasma_frequency_eV": 5.32, "rms_fermi_velocity_1e5_m_per_s": 3.53, "resistivity_times_mean_free_path_1e-16_ohm_m2": 6.98, "lowest_plasma_frequency_eV": 4.7, "highest_plasma_frequency_eV": 5.74, "resistivity_times_mean_free_path_along_best_axis_1e-16_ohm_m2": 6.22, "resistivity_times_mean_free_path_along_worst_axis_1e-16_ohm_m2": 8.45, "spin_polarisation_of_current_percent": -40}, "ground_state": {"method": "r²SCAN", "program": "dft", "energy_above_hull_meV_per_atom": 38, "magnetic_order": "ferromagnetic", "kind_of_order_is_decided_in_this_method": false}, "notes_on_the_results": {"notes": ["The plasma frequency is 5.74 eV along b, 5.47 along a and 4.70 along c, with a root mean square of 5.32.", "The resistivity times λ is 6.22 × 10⁻¹⁶ Ω m² along b, 6.64 at 2° from the normal to the bc plane and 8.45 at 2° from c, with a harmonic mean of 6.98.", "The mean plasma frequency is 2.92 eV for the majority spin and 4.45 eV for the minority spin, which add in squares. In these sums the two spins have 0.64 and 0.54 states per eV and atom, with root-mean-square velocities of 2.62 and 4.36 × 10⁵ m/s. With one relaxation time, the current's spin polarisation is 40%, in favour of the minority spin.", "A check of the slopes at some points suggests that the interpolation makes the plasma frequency about 4% too low.", "The remaining notes are on the crystal's structure and ground state.", "The magnetic order is undecided, since the lowest states are too close to rank with confidence."]}, "run_times": {"this_property": ["r²SCAN single point with band energies, 73 runs (12 atoms, 720 k-points, spin-polarised): from 40 s (bands at 404 k-points) to 2.4 min (bands at 403 k-points) on 16 vCPUs, summing to 82 min.", "BoltzTraP2, band interpolation and Boltzmann transport, 4 runs (12 atoms): from 6 s (25 bands, 128 irreducible k-points) to 49 s (27 bands, 2,563 irreducible k-points) on 4 vCPUs (Intel Xeon), summing to 74 s.", "BoltzTraP2, band interpolation and Boltzmann transport, 2 runs (12 atoms, 27 bands): 3.0 min (7,247 irreducible k-points) and 13 min (15,373 irreducible k-points) on 32 vCPUs.", "Together these used 31 vCPU-hours."]}}